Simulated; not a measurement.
{"formula": "MnRu", "space_group": "Pm-3m", "property": "orbital make-up of the electronic states", "method": {"name": "r²SCAN, with Löwdin's projections of the states", "program": "our DFT code", "known_error": "In our tests on 61 crystals, our DFT code and VASP agreed within 0.05 eV on a centre and 1 point on a share nine times in ten, but another choice of orbitals often changes a share by 10 to 60% of itself, and typically moves a centre by 0.1 eV, or by 0.3 for an early metal's d and 0.7 for a metal's p."}, "notes": ["Our DFT code projects the states on free atoms' orbitals, made orthogonal by Löwdin's method, and our own script averages over energy, so counts and shares are approximate.", "A shell's centre is the mean energy of the middle 80% of its filled states, over all its element's atoms, and its marks are the means around their 10% and 90% points. Its count includes its share of the bonds, so a formally empty shell has one too.", "Energies are from the Fermi level, and states are counted down to −12 eV. A shell may have gaps between its marks, so its centre is a mean and needn't be a level. Weight in a distant band can pull a mark far out, and the centre too.", "Densities of states are of both spins, and are converged to about 5%, except beside narrow peaks and in dips. Those at the Fermi level are averaged over about 0.1 eV, so beside a steep edge they take in its tail.", "The rest of the states lies in shells that aren't named, such as most elements' outer s, or in no orbital, as between the atoms. Most metals' empty p shells aren't projected on, so their neighbours' counts and shares take in part of that weight.", "The remaining notes are on the crystal's structure and ground state.", "r²SCAN can give a metal moments that are too large, or that the real one lacks, and can choose the wrong order.", "r²SCAN's large moments on Mn made several metals' volumes over 5% too large in our tests."], "caution": "The crystal's structure or ground state is in some doubt; see the notes after the results.", "values": {"filled_shells": {"Mn 3d": {"electrons_per_atom": 5.5, "centre_eV": -2.74, "lower_mark_eV": -4.7, "upper_mark_eV": -0.8}, "Ru 4d": {"electrons_per_atom": 7.4, "centre_eV": -2.66, "lower_mark_eV": -4.8, "upper_mark_eV": -0.7}}, "states_at_the_fermi_level_per_eV_per_atom": 0.49, "mean_states_per_eV_per_atom_in_ranges_from_the_fermi_level": {"−1.5 to 0 eV": 1.31, "−0.3 to 0 eV": 0.63, "0 to 0.3 eV": 0.44, "0 to 1.5 eV": 0.67}, "shares_at_the_fermi_level_percent": {"Ru 4d": 56, "Mn 3d": 24, "the rest": 20}, "states_at_the_fermi_level_per_eV_per_atom_of_its_element": {"Mn 3d": 0.24, "Ru 4d": 0.54}}, "structure": {"cell": {"a": 2.994}, "sites": [["Mn", "1a", 0, 0, 0], ["Ru", "1b", 0.5, 0.5, 0.5]], "relaxed_in": "r²SCAN", "starting_structure": "a calculated one from the Alexandria database"}, "ground_state": {"method": "r²SCAN", "program": "our DFT code", "energy_above_hull_meV_per_atom": 0, "magnetic_order": "ferromagnetic"}, "notes_on_the_results": {"notes": ["Within 1.5 eV of the Fermi level the density of states, per eV and atom and averaged over about 0.1 eV, is highest (1.89) at −1.25 eV. Within 1.5 eV of the Fermi level it is lowest (0.43) at +0.20 eV.", "The remaining notes are on the crystal's structure and ground state.", "The crystal's relaxation moved far from the starting structure.", "The crystal's relaxation began in space group Pmma with 4 atoms in the primitive cell, and ended within 0.03 Å of the higher symmetry of space group Pm-3m."]}, "run_times": {"this_property": ["Our DFT code, r²SCAN single point with density of states (4 atoms, 972 k-points, 5,632-point k-mesh for the density of states, spin-polarised): 58 s on 4 vCPUs (Intel Xeon)."]}}